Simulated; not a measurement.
{"series": "A free film of non-polar orthorhombic (Pbcn) Hf0.5Zr0.5O2 with (111) faces, 5 layers of cations thick, at its crystal's own lattice, with n × (H2O taken up) on each face of the cell", "what_changes": "the number n", "about": "These values are gathered from the members' own records, and the series may have further members that aren't given here. A pair of members is compared in the methods that have both. The methods disagree on it if two put it in opposite orders, each by more than any stated margin, and it's otherwise too close to tell if one is within that margin. Signs are counted likewise. A percentage is null where the mean size is within the margin. Agreement between methods doesn't show that they're right.", "quantities": [{"quantity": "the mean surface energy of its two faces, against free H2O at 0 K, in J/m²", "methods_and_checks": ["Single points, in VASP unless another code is named, on r²SCAN+rVV10 structures that the learned potential PET-MAD searched, at 0 K with static nuclei. One-shot HSE06 is HSE06's energy and levels on r²SCAN+rVV10's orbitals, without self-consistency. r²SCAN+rVV10's adsorption energies of water, with no vibrations, against 10 heats measured on oxides' powders: 39% off on average (our mark is 25%), and 10 are too large in size; the changes between them are 59% off (mark 50%), and 26 of 33 go the right way. This missed our marks. r²SCAN+rVV10's adsorption energies of water and ammonia, with no vibrations, against 6 from thermal desorption off single faces of TiO2 and MgO: 24% off on average (our mark is 25%), and 5 are too large in size; the changes between them are 40% off (mark 50%), and 6 of 6 go the right way. This met our marks. r²SCAN+rVV10's surface energies with water, against 7 measured on powders: 62% off on average (our mark is 25%), and 0 are too large in size; the changes between them are 92% off (mark 50%), and 13 of 17 go the right way. This missed our marks. A search with twice the effort, from another seed, found a lower form, by over 0.02 J/m², in 3 of 34 films with an ending or moved ions that keep their phase. The largest gain was 0.09 J/m², or 8% of their mean surface energy. The records give the forms so found, but a film with no such start may have missed as much."], "members": [{"member": "n = 2", "note": "A film that we count as having left this phase is 0.22 J/m² lower in r²SCAN+rVV10. Any faces with which it leaves its phase are passed over, so its faces needn't be those that it has at other thicknesses. The bare film that its change counts from is only metastable, 0.29 J/m² over one that has left the phase, in r²SCAN+rVV10.", "r²SCAN+rVV10": 0.352, "r²SCAN": 0.236, "PBEsol": 0.152, "LDA": 0.083, "one-shot HSE06": 0.238}, {"member": "n = 4", "note": "A film that we count as having left this phase is 0.14 J/m² lower in r²SCAN+rVV10. Any faces with which it leaves its phase are passed over, so its faces needn't be those that it has at other thicknesses. The bare film that its change counts from is only metastable, 0.29 J/m² over one that has left the phase, in r²SCAN+rVV10. Some of its molecules are on no cation, and its levels depend on how those are turned, so they aren't compared.", "r²SCAN+rVV10": -0.3, "r²SCAN": -0.33, "PBEsol": -0.404, "LDA": -0.691, "one-shot HSE06": -0.233}], "agreement": {"margin": 0.02, "all methods": {"on_each_member's_sign": {"agree": 2, "disagree": 0}, "on_each_pair's_order": {"agree": 1, "disagree": 0}}, "r²SCAN against r²SCAN+rVV10": {"on_each_member's_sign": {"agree": 2, "disagree": 0}, "on_each_pair's_order": {"agree": 1, "disagree": 0}, "mean_difference": -0.073, "mean_absolute_difference_as_percent_of_the_mean_size": 22.4, "mean_absolute_difference_in_changes_between_members_as_percent_of_their_mean_size": 13.2}, "PBEsol against r²SCAN+rVV10": {"on_each_member's_sign": {"agree": 2, "disagree": 0}, "on_each_pair's_order": {"agree": 1, "disagree": 0}, "mean_difference": -0.152, "mean_absolute_difference_as_percent_of_the_mean_size": 46.6, "mean_absolute_difference_in_changes_between_members_as_percent_of_their_mean_size": 14.7}, "LDA against r²SCAN+rVV10": {"on_each_member's_sign": {"agree": 2, "disagree": 0}, "on_each_pair's_order": {"agree": 1, "disagree": 0}, "mean_difference": -0.33, "mean_absolute_difference_as_percent_of_the_mean_size": 101.2, "mean_absolute_difference_in_changes_between_members_as_percent_of_their_mean_size": 18.7}, "one-shot HSE06 against r²SCAN+rVV10": {"on_each_member's_sign": {"agree": 2, "disagree": 0}, "on_each_pair's_order": {"agree": 1, "disagree": 0}, "mean_difference": -0.0235, "mean_absolute_difference_as_percent_of_the_mean_size": 27.8, "mean_absolute_difference_in_changes_between_members_as_percent_of_their_mean_size": 27.8}}}, {"quantity": "the film's energy over the compound's usual crystal, against free H2O at 0 K, in meV per cation", "methods_and_checks": ["Single points, in VASP unless another code is named, on r²SCAN+rVV10 structures that the learned potential PET-MAD searched, at 0 K with static nuclei. One-shot HSE06 is HSE06's energy and levels on r²SCAN+rVV10's orbitals, without self-consistency. r²SCAN+rVV10's adsorption energies of water, with no vibrations, against 10 heats measured on oxides' powders: 39% off on average (our mark is 25%), and 10 are too large in size; the changes between them are 59% off (mark 50%), and 26 of 33 go the right way. This missed our marks. r²SCAN+rVV10's adsorption energies of water and ammonia, with no vibrations, against 6 from thermal desorption off single faces of TiO2 and MgO: 24% off on average (our mark is 25%), and 5 are too large in size; the changes between them are 40% off (mark 50%), and 6 of 6 go the right way. This met our marks. r²SCAN+rVV10's surface energies with water, against 7 measured on powders: 62% off on average (our mark is 25%), and 0 are too large in size; the changes between them are 92% off (mark 50%), and 13 of 17 go the right way. This missed our marks. A search with twice the effort, from another seed, found a lower form, by over 0.02 J/m², in 3 of 34 films with an ending or moved ions that keep their phase. The largest gain was 0.09 J/m², or 8% of their mean surface energy. The records give the forms so found, but a film with no such start may have missed as much."], "members": [{"member": "n = 2", "note": "A film that we count as having left this phase is 0.22 J/m² lower in r²SCAN+rVV10. Any faces with which it leaves its phase are passed over, so its faces needn't be those that it has at other thicknesses. The bare film that its change counts from is only metastable, 0.29 J/m² over one that has left the phase, in r²SCAN+rVV10.", "r²SCAN+rVV10": 238.3, "r²SCAN": 178.7, "PBEsol": 192.0, "LDA": 219.5, "one-shot HSE06": 154.1}, {"member": "n = 4", "note": "A film that we count as having left this phase is 0.14 J/m² lower in r²SCAN+rVV10. Any faces with which it leaves its phase are passed over, so its faces needn't be those that it has at other thicknesses. The bare film that its change counts from is only metastable, 0.29 J/m² over one that has left the phase, in r²SCAN+rVV10. Some of its molecules are on no cation, and its levels depend on how those are turned, so they aren't compared.", "r²SCAN+rVV10": 41.4, "r²SCAN": 7.7, "PBEsol": 24.4, "LDA": -14.2, "one-shot HSE06": 11.8}], "agreement": {"margin": 3.0, "all methods": {"on_each_member's_sign": {"agree": 1, "disagree": 1}, "on_each_pair's_order": {"agree": 1, "disagree": 0}}, "r²SCAN against r²SCAN+rVV10": {"on_each_member's_sign": {"agree": 2, "disagree": 0}, "on_each_pair's_order": {"agree": 1, "disagree": 0}, "mean_difference": -46.7, "mean_absolute_difference_as_percent_of_the_mean_size": 33.4, "mean_absolute_difference_in_changes_between_members_as_percent_of_their_mean_size": 13.2}, "PBEsol against r²SCAN+rVV10": {"on_each_member's_sign": {"agree": 2, "disagree": 0}, "on_each_pair's_order": {"agree": 1, "disagree": 0}, "mean_difference": -31.7, "mean_absolute_difference_as_percent_of_the_mean_size": 22.6, "mean_absolute_difference_in_changes_between_members_as_percent_of_their_mean_size": 14.9}, "LDA against r²SCAN+rVV10": {"on_each_member's_sign": {"agree": 1, "disagree": 1}, "on_each_pair's_order": {"agree": 1, "disagree": 0}, "mean_difference": -37.2, "mean_absolute_difference_as_percent_of_the_mean_size": 26.6, "mean_absolute_difference_in_changes_between_members_as_percent_of_their_mean_size": 18.7}, "one-shot HSE06 against r²SCAN+rVV10": {"on_each_member's_sign": {"agree": 2, "disagree": 0}, "on_each_pair's_order": {"agree": 1, "disagree": 0}, "mean_difference": -56.9, "mean_absolute_difference_as_percent_of_the_mean_size": 40.7, "mean_absolute_difference_in_changes_between_members_as_percent_of_their_mean_size": 27.7}}}, {"quantity": "the energy of the change from the bare film, against free H2O at 0 K, in eV for each (H2O taken up)", "methods_and_checks": ["Single points, in VASP unless another code is named, on r²SCAN+rVV10 structures that the learned potential PET-MAD searched, at 0 K with static nuclei. One-shot HSE06 is HSE06's energy and levels on r²SCAN+rVV10's orbitals, without self-consistency. r²SCAN+rVV10's adsorption energies of water, with no vibrations, against 10 heats measured on oxides' powders: 39% off on average (our mark is 25%), and 10 are too large in size; the changes between them are 59% off (mark 50%), and 26 of 33 go the right way. This missed our marks. r²SCAN+rVV10's adsorption energies of water and ammonia, with no vibrations, against 6 from thermal desorption off single faces of TiO2 and MgO: 24% off on average (our mark is 25%), and 5 are too large in size; the changes between them are 40% off (mark 50%), and 6 of 6 go the right way. This met our marks. r²SCAN+rVV10's surface energies with water, against 7 measured on powders: 62% off on average (our mark is 25%), and 0 are too large in size; the changes between them are 92% off (mark 50%), and 13 of 17 go the right way. This missed our marks. A search with twice the effort, from another seed, found a lower form, by over 0.02 J/m², in 3 of 34 films with an ending or moved ions that keep their phase. The largest gain was 0.09 J/m², or 8% of their mean surface energy. The records give the forms so found, but a film with no such start may have missed as much."], "members": [{"member": "n = 2", "note": "A film that we count as having left this phase is 0.22 J/m² lower in r²SCAN+rVV10. Any faces with which it leaves its phase are passed over, so its faces needn't be those that it has at other thicknesses. The bare film that its change counts from is only metastable, 0.29 J/m² over one that has left the phase, in r²SCAN+rVV10.", "r²SCAN+rVV10": -1.903, "r²SCAN": -1.759, "PBEsol": -1.734, "LDA": -2.143, "one-shot HSE06": -1.585}, {"member": "n = 4", "note": "A film that we count as having left this phase is 0.14 J/m² lower in r²SCAN+rVV10. Any faces with which it leaves its phase are passed over, so its faces needn't be those that it has at other thicknesses. The bare film that its change counts from is only metastable, 0.29 J/m² over one that has left the phase, in r²SCAN+rVV10. Some of its molecules are on no cation, and its levels depend on how those are turned, so they aren't compared.", "r²SCAN+rVV10": -1.444, "r²SCAN": -1.307, "PBEsol": -1.286, "LDA": -1.656, "one-shot HSE06": -1.148}], "agreement": {"margin": 0.03, "all methods": {"on_each_member's_sign": {"agree": 2, "disagree": 0}, "on_each_pair's_order": {"agree": 1, "disagree": 0}}, "r²SCAN against r²SCAN+rVV10": {"on_each_member's_sign": {"agree": 2, "disagree": 0}, "on_each_pair's_order": {"agree": 1, "disagree": 0}, "mean_difference": 0.141, "mean_absolute_difference_as_percent_of_the_mean_size": 8.4, "mean_absolute_difference_in_changes_between_members_as_percent_of_their_mean_size": 1.5}, "PBEsol against r²SCAN+rVV10": {"on_each_member's_sign": {"agree": 2, "disagree": 0}, "on_each_pair's_order": {"agree": 1, "disagree": 0}, "mean_difference": 0.163, "mean_absolute_difference_as_percent_of_the_mean_size": 9.8, "mean_absolute_difference_in_changes_between_members_as_percent_of_their_mean_size": 2.4}, "LDA against r²SCAN+rVV10": {"on_each_member's_sign": {"agree": 2, "disagree": 0}, "on_each_pair's_order": {"agree": 1, "disagree": 0}, "mean_difference": -0.226, "mean_absolute_difference_as_percent_of_the_mean_size": 13.5, "mean_absolute_difference_in_changes_between_members_as_percent_of_their_mean_size": 6.1}, "one-shot HSE06 against r²SCAN+rVV10": {"on_each_member's_sign": {"agree": 2, "disagree": 0}, "on_each_pair's_order": {"agree": 1, "disagree": 0}, "mean_difference": 0.307, "mean_absolute_difference_as_percent_of_the_mean_size": 18.3, "mean_absolute_difference_in_changes_between_members_as_percent_of_their_mean_size": 4.8}}}, {"quantity": "the mean surface stress, in N/m", "methods_and_checks": ["Single points, in VASP unless another code is named, on r²SCAN+rVV10 structures that the learned potential PET-MAD searched, at 0 K with static nuclei. One-shot HSE06 is HSE06's energy and levels on r²SCAN+rVV10's orbitals, without self-consistency. It hasn't been checked against measurements. A search with twice the effort, from another seed, found a lower form, by over 0.02 J/m², in 3 of 34 films with an ending or moved ions that keep their phase. The largest gain was 0.09 J/m², or 8% of their mean surface energy. The records give the forms so found, but a film with no such start may have missed as much."], "members": [{"member": "n = 2", "note": "A film that we count as having left this phase is 0.22 J/m² lower in r²SCAN+rVV10. Any faces with which it leaves its phase are passed over, so its faces needn't be those that it has at other thicknesses. The bare film that its change counts from is only metastable, 0.29 J/m² over one that has left the phase, in r²SCAN+rVV10.", "r²SCAN+rVV10": 1.02}, {"member": "n = 4", "note": "A film that we count as having left this phase is 0.14 J/m² lower in r²SCAN+rVV10. Any faces with which it leaves its phase are passed over, so its faces needn't be those that it has at other thicknesses. The bare film that its change counts from is only metastable, 0.29 J/m² over one that has left the phase, in r²SCAN+rVV10. Some of its molecules are on no cation, and its levels depend on how those are turned, so they aren't compared.", "r²SCAN+rVV10": 0.25}]}]}